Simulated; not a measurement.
{"material": "Fm-3m DyH₂(111) on P6₃/mmc Ti₃AlC₂(0001)", "family": "joints between two conductors", "design": {"substrate": "Ti3AlC2", "film": "DyH2", "fit": 1}, "method": "One abrupt interface between two stoichiometric slabs in vacuum, at 0 K, with the film strained to the substrate. Indices are on the axes of each space group's standard setting. Each crystal was relaxed beforehand in r²SCAN+rVV10 in VASP. The learned potential PET-MAD ranked its faces and endings, and with D3 chose the arrangement, and but for magnetic metals and some other magnets set the film's thinning and inner displacements and each slab's far face, which DFT holds as they are. r²SCAN+rVV10 in our DFT code (PAW, 480 eV, dipole correction) relaxed up to 6 Å on each side of the interface, and the same atoms of each slab alone, for up to three pairs of endings. The values are those of the pair with the highest work of separation less the cost of its two cuts, which is the potential's less what the bare slabs gain in DFT.", "check_against_measurements": {"summary": "The works were compared with published values for 30 pairs. The 6 pairs of solid elements, whose values rest on estimated surface energies, were 0.27 J/m² off (root mean square), but the 24 of a metal on a carbide, nitride or boride, mostly measured as liquid drops and then raised by 28% (the median by which the solid metals' calculated surface energies exceed their liquids' measured surface tensions), were 1.3 J/m² too high on average, and their differences hardly beat predicting none (1.15 against 1.26 J/m²). The work functions of 41 faces, nearly all of elements, were 0.31 eV off, and 0.11 eV too low on average. Works between other compounds, and the distance, are unchecked. About a fifth of the library was added after this comparison: most of its magnets, ordered alloys and semimetals, every crystal of over 24 atoms, and those with Pr, Nd or a noble gas.", "properties": {"work of separation": {"bar": "missed, with an error in a change of 1.18 J/m², against a bar of 0.45 and 1.44 for predicting no change", "least_change_taken_as_resolved": "1.45 J/m²"}, "contact potential": {"bar": "missed, with an error in a change of 0.41 eV, against a bar of 0.30 and 0.82 for predicting no change", "least_change_taken_as_resolved": "0.45 eV"}}}, "known_limit": "Where our DFT code holds a lanthanide's 4f shell in the core, it uses pslibrary's PAW files with an added f projector. That projector was set by agreement with VASP, so a repeat in VASP isn't wholly independent.", "warnings": ["The 4f electrons of Dy are held in the core, as for a trivalent atom, by pslibrary's PAW files with an added f projector that was set by agreement with VASP.", "Nothing tests how far the two crystals would react in time, or whether this interface could be grown. Other faces, endings or oxygen contents can give very different values."], "substrate": {"formula": "Ti3AlC2", "space_group": "P6_3/mmc", "lattice_lengths_A": [3.067, 3.067, 18.604], "face": "(0001)", "cells_in_the_ending": 1, "outer_planes_before_relaxing": "Ti, C at 1.1 Å, Ti at 2.4 Å", "on_the_relaxed_bare_face": "each element's outermost atom lies at a depth of 0.0 Å for Ti, 1.0 Å for C and 7.0 Å for Al", "bare_work_function_eV": 4.81}, "film": {"formula": "DyH2", "space_group": "Fm-3m", "lattice_lengths_A": [5.168, 5.168, 5.168], "face": "(111)", "cells_in_the_ending": 1, "outer_planes_before_relaxing": "H, Dy at 0.7 Å, H at 1.5 Å, H at 3.0 Å", "on_the_relaxed_bare_face": "each element's outermost atom lies at a depth of 0.0 Å for H and 1.0 Å for Dy", "note": "The lattice lengths are the unstrained crystal's, and the bare levels the strained film's.", "bare_work_function_eV": 3.09}, "fit": "3 cells of DyH₂(111) on 4 of Ti₃AlC₂(0001), with [11-2] along [11-20], in 32.6 Å² and 84 atoms; the film is strained by −3.1% and −3.1% in the plane and +1.2% along its normal", "values": {"work_of_separation_J_per_m2": 2.27, "shortest_distance_across_A": 1.98, "contact_potential_eV": -1.72}, "standard_errors": {}, "definitions": {"work_of_separation_J_per_m2": "The energy to part the interface into two relaxed slabs, with the film still strained.", "shortest_distance_across_A": "The shortest distance between an atom of the substrate and one of the film.", "contact_potential_eV": "The film's work function less the substrate's, on the bare faces that join."}, "search": ["the learned potential PET-MAD, with D3's dispersion, relaxed 32 placings of 2 pairs of endings, and has a work of separation of 2.67 J/m² for this one", "Ti₃AlC₂ ends, before relaxing and in one cell of its face, in Ti, C at 1.1 Å, Ti at 2.4 Å", "DyH₂ ends, before relaxing and in one cell of its face, in H, Dy at 0.7 Å, H at 1.5 Å, H at 3.0 Å", "the potential has no spin, and was given Y in place of Dy"], "other_endings": ["in the same DFT with Ti₃AlC₂ ending in Al, Ti at 2.3 Å, which ranks 0.67 J/m² behind: contact potential −1.29 eV and work of separation 1.60 J/m², with a bare work function of 4.38 eV for Ti₃AlC₂ and H–Al nearest across (its joined cell's furthest atom, of H, moved 1.41 Å; less sure, for a rearranged joined cell)"], "bonding": "shortest distance across 1.98 Å (H–Ti, the film's atom first); contacts within 1.17 times their covalent radii and 0.7 Å of both atoms' shortest: H–Ti 12.3 per nm² at 1.98–2.20 Å", "structure": {"cell_A": [[6.134, 0.0, 0.0], [-3.067, 5.312, 0.0], [0.0, 0.0, 43.2]], "symbols": "Al Ti C Ti C Ti Al Ti C Ti C Ti Al Ti C Ti C Ti Al Ti C Ti C Ti Al Ti C Ti C Ti Al Ti C Ti C Ti Al Ti C Ti C Ti Al Ti C Ti C Ti H Dy H H Dy H H Dy H H Dy H H Dy H H Dy H H Dy H H Dy H H Dy H H Dy H H Dy H H Dy H", "substrate_atoms": 48, "positions_from_the_learned_potential_A": [[-3.06, 5.31, 7.03], [-0.0, 1.77, 9.27], [1.53, 0.88, 10.36], [3.07, 5.31, 11.64], [0.0, 1.77, 12.93], [1.53, 0.89, 14.01], [0.0, 0.0, 16.29], [1.53, 0.89, 18.57], [-0.0, 1.77, 19.63], [-3.06, 5.31, 20.93], [1.54, 0.88, 22.23], [0.06, 1.84, 23.3], [-1.53, 2.65, 7.03], [-1.53, 4.43, 9.27], [-0.0, 3.54, 10.36], [4.6, 2.66, 11.64], [-1.53, 4.43, 12.93], [0.0, 3.54, 14.01], [-1.53, 2.66, 16.29], [0.0, 3.54, 18.57], [-1.53, 4.43, 19.63], [-1.53, 2.66, 20.93], [-0.01, 3.57, 22.24], [-1.63, 4.41, 23.29], [0.0, 5.31, 7.03], [3.07, 1.77, 9.27], [4.6, 0.88, 10.36], [-0.0, 5.31, 11.64], [3.07, 1.77, 12.93], [4.6, 0.89, 14.01], [3.07, -0.0, 16.29], [4.6, 0.89, 18.57], [3.07, 1.77, 19.63], [-0.01, 5.31, 20.92], [4.65, 0.89, 22.19], [3.13, 1.68, 23.22], [1.54, 2.65, 7.03], [1.53, 4.43, 9.27], [3.07, 3.54, 10.36], [1.53, 2.66, 11.64], [1.53, 4.43, 12.93], [3.07, 3.54, 14.01], [1.53, 2.66, 16.29], [3.07, 3.54, 18.57], [1.53, 4.42, 19.63], [1.53, 2.66, 20.93], [3.04, 3.51, 22.23], [1.51, 4.47, 23.28], [4.72, 2.32, 36.17], [-0.38, 4.09, 35.19], [3.7, 4.09, 34.45], [-0.39, 4.09, 33.0], [3.7, 4.09, 32.18], [4.72, 2.32, 31.38], [3.7, 4.09, 29.94], [4.72, 2.32, 29.14], [-0.39, 4.09, 28.36], [4.69, 2.31, 26.91], [-0.36, 4.06, 26.13], [-2.3, 4.14, 25.12], [1.66, 4.09, 36.17], [5.75, 0.54, 35.19], [3.7, 0.54, 34.45], [5.75, 0.55, 33.0], [3.7, 0.55, 32.18], [1.66, 4.09, 31.38], [3.7, 0.55, 29.94], [1.66, 4.08, 29.15], [5.75, 0.55, 28.36], [1.66, 4.1, 26.94], [5.75, 0.52, 26.12], [3.71, 0.4, 24.76], [1.66, 0.55, 36.17], [2.68, 2.32, 35.19], [0.64, 2.31, 34.45], [2.68, 2.32, 33.0], [0.63, 2.32, 32.18], [1.66, 0.55, 31.38], [0.63, 2.32, 29.94], [1.66, 0.55, 29.14], [2.68, 2.32, 28.33], [1.68, 0.57, 26.9], [2.64, 2.39, 26.1], [0.55, 2.24, 25.16]], "relaxed_positions_A": [[-3.06, 5.31, 7.03], [-0.0, 1.77, 9.27], [1.53, 0.88, 10.36], [3.07, 5.31, 11.64], [0.0, 1.77, 12.93], [1.53, 0.89, 14.01], [0.0, 0.0, 16.29], [1.53, 0.89, 18.57], [-0.0, 1.78, 19.65], [-3.07, 5.33, 20.93], [1.53, 0.9, 22.23], [0.03, 1.81, 23.32], [-1.53, 2.65, 7.03], [-1.53, 4.43, 9.27], [-0.0, 3.54, 10.36], [4.6, 2.66, 11.64], [-1.53, 4.43, 12.93], [0.0, 3.54, 14.01], [-1.53, 2.66, 16.29], [0.0, 3.54, 18.57], [-1.53, 4.43, 19.64], [-1.53, 2.67, 20.93], [-0.02, 3.57, 22.27], [-1.61, 4.46, 23.32], [0.0, 5.31, 7.03], [3.07, 1.77, 9.27], [4.6, 0.88, 10.36], [-0.0, 5.31, 11.64], [3.07, 1.77, 12.93], [4.6, 0.89, 14.01], [3.07, 0.0, 16.29], [4.6, 0.89, 18.57], [3.06, 1.78, 19.64], [-0.01, 5.31, 20.92], [4.61, 0.91, 22.2], [3.1, 1.74, 23.22], [1.54, 2.65, 7.03], [1.53, 4.43, 9.27], [3.07, 3.54, 10.36], [1.53, 2.66, 11.64], [1.53, 4.43, 12.93], [3.07, 3.54, 14.01], [1.53, 2.66, 16.29], [3.07, 3.54, 18.57], [1.53, 4.43, 19.64], [1.53, 2.67, 20.93], [3.06, 3.55, 22.23], [1.52, 4.48, 23.28], [4.76, 2.18, 36.13], [-0.35, 3.94, 35.15], [3.73, 3.94, 34.41], [-0.36, 3.94, 32.96], [3.73, 3.94, 32.14], [4.76, 2.17, 31.35], [3.74, 3.95, 29.92], [4.75, 2.16, 29.12], [-0.35, 3.93, 28.33], [4.74, 2.12, 26.89], [-0.33, 3.86, 26.14], [-2.27, 4.0, 25.17], [1.69, 3.95, 36.13], [5.78, 0.4, 35.15], [3.73, 0.4, 34.41], [5.78, 0.4, 32.96], [3.73, 0.4, 32.14], [1.69, 3.94, 31.35], [3.73, 0.4, 29.93], [1.69, 3.94, 29.14], [5.78, 0.39, 28.33], [1.71, 3.9, 26.92], [5.8, 0.33, 26.11], [3.65, 0.29, 24.78], [1.69, 0.4, 36.13], [2.71, 2.17, 35.15], [0.67, 2.17, 34.41], [2.71, 2.17, 32.96], [0.67, 2.17, 32.14], [1.69, 0.4, 31.35], [0.66, 2.17, 29.92], [1.7, 0.4, 29.12], [2.7, 2.18, 28.3], [1.72, 0.38, 26.88], [2.69, 2.17, 26.11], [0.57, 2.08, 25.22]], "largest_force_eV_per_A": 0.048}, "run_times": ["structure search with the learned potential PET-MAD and D3 (84 atoms): 97 s on 16 vCPUs (Intel Xeon).", "r²SCAN+rVV10 relaxation of a slab in our DFT code, 5 runs (36 to 84 atoms): 30 to 232 s each on 16 vCPUs (AMD EPYC).", "r²SCAN+rVV10 single point of a slab in our DFT code, 5 runs (36 to 84 atoms): 18 to 175 s each on 16 vCPUs (AMD EPYC)."]}